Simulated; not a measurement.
{"formula": "MnCrN2", "space_group": "I-42d", "property": "optical response and colour of a metal", "method": {"name": "r²SCAN", "program": "dft", "known_error": "In our tests on 21 metals, its reflectance near 633 nm missed the measured one by 4 percentage points in the median, but by 19 to 28 in copper, TiN and AuAl₂, and in an earlier test by 38 in VN."}, "notes": ["The spectrum is that of independent particles, without local fields or spin–orbit coupling. The free electrons' damping isn't calculated, but taken as 0.1 eV. The transitions between bands are smeared by 0.1 eV, and their lifetimes, which would smooth peaks and dips, are left out.", "A reflectance is a flat surface's at normal incidence, and the colour is that of its mirror reflection in daylight. They and ε are means over polarisations. The film is free-standing and has that mean ε, and the sunlight is AM1.5G. The sphere is far smaller than the wavelength, and a value for a range is a mean over photon energy.", "These are the figures of the magnetic order that is given, and can change much with that order. The plasma energy and colour can be far off if the moments are false. Its magnetic order, with its orbitals, has less symmetry than the structure, and so adds to any difference between polarisations. Domains, or warmth, would average that part out.", "The remaining notes are on the crystal's structure and ground state.", "r²SCAN can give a metal moments that are too large, or that the real one lacks, and can choose the wrong order."], "caution": "Some of these results are doubtful; see the notes after them.", "values": {"unscreened_plasma_energy_of_free_electrons_eV": null, "polarisation_of_plasmon_and_onset": "none, as they are those of the mean ε", "lowest_plasmon_eV": null, "interband_onset_eV": null, "reflectance_percent": {"450 nm": 47, "550 nm": 50, "633 nm": 47, "650 nm": 46}, "permittivity_at_633_nm": {"ε1": 10, "ε2": 18}, "interband_ε2": {"0.5 eV": 19, "0.75 eV": 24, "1 eV": 22, "1.25 eV": 16, "1.5 eV": 19, "2 eV": 19, "3 eV": 13, "5 eV": 6.7}, "colour_CIELAB": {"L*": 76, "a*": -3, "b*": 3, "C*": 4}, "sunlight_absorbed_by_an_opaque_piece_percent": 52, "daylight_through_a_10_nm_film_percent": 23, "width_of_hyperbolic_range_eV": 0.0, "absorption_of_a_small_sphere_in_water_um2_per_um3": {"400 to 700 nm": 15, "700 to 1350 nm": 4.7}, "mean_interband_ε2_from_800_to_2500_nm": 20}, "structure": {"cell": {"a": 4.474, "c": 8.836}, "sites": [["Mn", "4a", 0, 0, 0], ["Cr", "4b", 0, 0, 0.5], ["N", "8d", 0.2761, 0.25, 0.125]], "relaxed_in": "r²SCAN", "starting_structure": "a calculated one from the Alexandria database"}, "ground_state": {"method": "r²SCAN", "program": "dft", "energy_above_hull_meV_per_atom": 98, "magnetic_order": "ferrimagnetic"}, "notes_on_the_results": {"notes": ["In this method it is a semimetal, whose few free carriers depend on how the Fermi level is smeared. Their plasma energy comes out about 1.5 eV (1.5 across c and 1.4 along c), which is too rough to count as a value, and the plasmon gets none either.", "Up to 8 eV, the mean ε₂ of the transitions between bands has local peaks of 25 at 0.8 eV, 21 at 2.1 eV and 7.2 at 6.0 eV. It is already over 1 at 0.3 eV, the lowest energy that is looked at, so no onset is given.", "Between 0.5 and 5 eV, a small sphere of it in water absorbs with its most prominent peak at 3.85 eV, where its cross-section for each volume is 55 μm² per μm³ and ε is −1.0 + 5.5i for the polarisation that absorbs most. The sphere's plasmon needs ε₁ near −3.5 and a small ε₂.", "From 6.78 eV to 7.08 eV, ε₁ is negative for one polarisation and positive for another, and that is the widest of several such stretches. But to count as hyperbolic it has to be larger in size than ε₂ in both, and no such range is 0.05 eV wide. Within that stretch it comes nearest at 7.03 eV, where ε is 0.34 + 6.3i across c and −0.34 + 6.1i along c."]}, "run_times": {"this_property": ["r²SCAN single point with independent-particle optics (8 atoms, 972 k-points, 486-point k-mesh for the optics, 94 bands, k·p interpolation between the k-points, spin-polarised): 64 s on 16 vCPUs (Intel Xeon)."]}}